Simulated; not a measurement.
{"step": "CH3CH2I* → CH2CH2I* + H*", "covered_by": "O*, 12 in the cell, or 10.7 a nm²", "face": "Mo(110)", "about": "Part of a network of reactions for the thermal atomic layer deposition of Mo on itself. The slab was cut from the crystal at rev-vdW-DF2's lattice (a = 3.149 Å), and is 6.7 Å thick, with its lowest 50% of atoms held. In rev-vdW-DF2's tests of this slab with Cl, CO and an adatom, a finer k-mesh than the energies' moved an energy of adsorption by up to 0.03 eV (1.5%), a wider cell (where the site was the same) by 0.02 eV (0.8%), and more held layers by 0.02 eV (0.9%), where the percentages are of those energies' mean size. ", "method": "Plane-wave PAW DFT in our DFT code. rev-vdW-DF2 made the structures and vibrations, from starts that learned potentials proposed, and r²SCAN+rVV10, optB88-vdW and RPBE are single points on those structures. optB88-vdW is close kin to rev-vdW-DF2, so their agreement shows little. RPBE has no dispersion, so it binds large fragments too weakly, to the slab and to each other. A star marks what is adsorbed. Energies are electronic, with no zero-point energy unless they say so. PET-MAD ran with D3 dispersion. The slab is Mo64, with its lowest 32 atoms held, in a cell of 1.12 nm² by 25 Å, with a dipole correction. Its k-mesh is 2×2 shifted for structures and 3×3 for energies, which are extrapolated from a Gaussian smearing of 0.2 eV. Each energy had a search for lower electronic states. rev-vdW-DF2's also tested for a magnet, and the other methods have spin only where it found one. In a bond or a structure the slab's atoms are marked (s) and the layer's (l), and z is from the slab's highest atom under the layer alone. Atoms count as bonded within 1.22 times the sum of their covalent radii plus 0.1 Å, and hollows of different stacking aren't told apart. Wavenumbers are with the slab held still, so by the reduced mass the stretch of a bond to one of its atoms is too low, by up to about half where that atom is much the lighter. The layer is held still too, so the stretch of a heavy atom's bond to one of its light atoms can be several times too low. The layer's copies are spectators, and whatever the equation names is added to them. Every structure has that same count, which stay whole on the slab but are arranged anew, and its energy is taken against the layer alone, as its own search arranged it, which needn't be the lowest way. What is added can squeeze the spectators into the rest of a small cell, which can cost more than on a wide face at this coverage. Only a metal atom that is added, bare or in a complex, may bond to spectators, and not if one of its ligands is their like. Any other bond to one counts as another species, and so as another step. Whether such a layer would form, or last at a process's temperature, isn't tested here. Each reactant and product is at its lowest found, in a cell of its own with the whole layer.", "the_layer_alone_in_rev-vdW-DF2": {"copies_by_their_bonds": {"O to 3 Mo": 11, "O to 4 Mo": 1}}, "search": "The learned potential PET-MAD began 18 scans and 40 guesses with the bonds half made, tried tops in 80 further arrangements of the spectators, and refined the lowest. DFT tried 2 of its lowest paths, and a lower one may exist. Moves between sites, of the spectators too, are taken to be faster than the step.", "known_errors": ["Against 15 barriers of small molecules on Ru, Rh, Ir and NiAl, derived from measurements (three are those of functionals that match molecular beams, one of them RPBE), the mean absolute error was 0.41 eV (46% of the mean size) in rev-vdW-DF2, 0.50 (55%) in r²SCAN+rVV10, 0.35 (39%) in optB88-vdW and 0.16 (18%) in RPBE. On average rev-vdW-DF2 put the 7 from the gas 0.56 eV (77%) too low, the 5 splittings on the surface 0.29 eV (31%) too low and the 3 recombinations 0.28 eV (22%) too high. In rev-vdW-DF2, 29 differences between them of over 0.2 eV (0.87 on average) were 58% off, and 86% had the right sign. So rev-vdW-DF2 missed our pass mark (0.2 eV and 25%, with differences under 50% off and 85% right in sign). RPBE met it. Trends between faces are barely tested. No measured case had a halogen, a precursor or a large ligand, or was on Mo or a silicide.", "That check is of clean faces. Among spectators only two values were checked, water's binding among O on Ru and CO's barrier to burning among O on Rh (with 0.44 of a layer, against the measured 0.5), and the mean absolute error was 0.18 eV (20% of the mean size) in rev-vdW-DF2, 0.33 (37%) in r²SCAN+rVV10, 0.18 (21%) in optB88-vdW and 0.27 (30%) in RPBE. These are too few for a pass.", "A lower arrangement may exist. A fragment that is no step's reactant has seldom had such a start.", "Of 161 random states and tops on covered faces, a search twice as long from another seed found one lower by over 0.1 eV for 29 (18%), by 1.12 eV at most, and only a higher one for 25. It found one for 1 of the 2 that had none.", "In 14 random cases with no spin in the narrower cells, VASP's r²SCAN+rVV10 gave the saddles' heights over their two ends within 0.008 eV of this program's on average (1.0% of their mean size), and 0.04 eV at worst."], "outcome": "The top is a saddle that was converged on DFT's forces, with a negative curvature along its mode. DFT relaxations from its two sides gave the structures before and after it. Those could stop at 0.05 eV/Å, so either may be a shelf and no true minimum.", "top_above_the_reactants_eV": {"covered": {"rev-vdW-DF2": 1.18, "r²SCAN+rVV10": 1.18, "optB88-vdW": 1.27, "RPBE": 1.58, "range": "0.40 eV, 31% of their mean size (0.09 eV without RPBE)"}}, "top_above_the_free_molecule_eV": {"covered": {"r²SCAN+rVV10": -0.13, "optB88-vdW": 0.0, "RPBE": 1.31, "signs": "differ, but only by RPBE's"}}, "top_above_the_products_eV": {"covered": {"rev-vdW-DF2": 0.82, "r²SCAN+rVV10": 0.93, "optB88-vdW": 0.82, "RPBE": 0.75, "range": "0.18 eV, 22% of their mean size (0.11 eV without RPBE)"}}, "reaction_energy_eV": {"covered": {"rev-vdW-DF2": 0.36, "r²SCAN+rVV10": 0.25, "optB88-vdW": 0.45, "RPBE": 0.83, "range": "0.58 eV, 123% of their mean size (0.20 eV without RPBE)", "signs": "agree"}, "clean": {"rev-vdW-DF2": 0.33, "r²SCAN+rVV10": 0.28, "optB88-vdW": 0.39, "RPBE": 0.4}}, "rates": {"about": "By transition-state theory, at kT/h over the highest in free energy of the top and the two sides, with no tunnelling, diffusion or count of equivalent paths. Where two fragments meet, a constant is per site, and is to be multiplied by both coverages. The adsorbate's atoms vibrate harmonically on a rigid slab, with imaginary modes and those under 50 cm⁻¹ raised to that, which understates the entropy of what is loosely bound. They leave out the layer's own vibrations and the entropy of its arrangements.", "°C": [200, 300, 400], "forward": {"rev-vdW-DF2_zero_point_change_to_the_top_eV": -0.14, "rev-vdW-DF2_prefactor_over_the_top_at_300_°C_per_s": "4.4e+11", "log10_rate_constant_per_s": {"rev-vdW-DF2": [0.6, 2.6, 3.9], "r²SCAN+rVV10": [0.6, 2.5, 3.9], "optB88-vdW": [-0.3, 1.8, 3.2], "RPBE": [-3.7, -1.0, 0.9], "range": [4.3, 3.6, 3.0], "range_without_RPBE": [0.9, 0.8, 0.7]}}, "backward": {"rev-vdW-DF2_zero_point_change_to_the_top_eV": -0.01, "rev-vdW-DF2_prefactor_over_the_top_at_300_°C_per_s": "8.7e+12", "log10_rate_constant_per_s": {"rev-vdW-DF2": [4.2, 5.8, 6.9], "r²SCAN+rVV10": [3.0, 4.8, 6.0], "optB88-vdW": [4.3, 5.8, 6.9], "RPBE": [5.0, 6.4, 7.4], "range": [2.0, 1.6, 1.4], "range_without_RPBE": [1.3, 1.0, 0.9]}}, "from_the_gas": {"about": "Of an ideal gas that is trapped at every collision, and then either leaves or takes this step, on 15 sites a nm². It assumes a free way to where the path begins, which may be a ready hole in the layer, so the real chance may be orders of magnitude lower.", "collisions_per_site_and_s_at_10_Pa": [6500.0, 5900.0, 5400.0], "log10_chance_per_collision_if_the_way_in_is_free": {"rev-vdW-DF2": [-3.3, -3.5, -3.6], "r²SCAN+rVV10": [-2.5, -2.8, -3.0], "optB88-vdW": [-3.8, -3.9, -3.9], "RPBE": [-17.9, -15.5, -13.8], "range": [15.4, 12.7, 10.8], "range_without_RPBE": [1.3, 1.1, 0.9]}}}, "in_rev-vdW-DF2": {"apart": {"CH3CH2I*": "I to 3 Mo", "CH2CH2I*": "C to 2 Mo; I to 2 Mo", "H*": "H to 2 Mo"}, "along_the_path": {"before": {"eV_against_the_top_on_the_structures_mesh": -0.73, "parting_C1–H2_Å": 1.11, "bonded": "I to 1 Mo"}, "top": {"eV_against_the_top_on_the_structures_mesh": 0.0, "parting_C1–H2_Å": 1.63, "bonded": "C to 1 Mo; H to 2 Mo; I to 2 Mo"}, "after": {"eV_against_the_top_on_the_structures_mesh": -1.16, "parting_C1–H2_Å": 4.06, "bonded": "H to 3 Mo; I to 2 Mo"}}, "at_the_top": {"bonds_to_the_slab_Å": {"C1–Mo(s)": [2.4], "H2–Mo(s)": [1.8, 2.16], "I8–Mo(s)": [2.86, 3.39]}, "own_bonds_Å": {"C1–H3": 1.1, "C1–H4": 1.1, "C1–C5": 1.5, "C5–H6": 1.1, "C5–H7": 1.1, "C5–I8": 2.22}, "bader_charge_e": -0.17, "bader_charges_e": {"C1": -0.22, "H2": -0.23, "H3": 0.07, "H4": 0.07, "C5": -0.12, "H6": 0.06, "H7": 0.08, "I8": 0.12}, "work_function_eV": {"the_layer_alone": 5.94, "with_it": 5.04}, "wavenumbers_cm-1": "786i 31 67 90 139 224 296 356 450 605 767 818 989 999 1044 1129 1210 1378 1417 1643 2924 2980 2994 3048", "to_the_nearest_spectators_Å": ["H4–O(l) 2.22", "H3–O(l) 2.51", "H2–O(l) 2.86"], "structure_Å": "C1 0.00 0.00 2.28; H2 0.92 -0.36 0.99; H3 -0.39 -1.01 2.48; H4 -0.78 0.75 2.48; C5 1.21 0.22 3.14; H6 0.96 0.36 4.21; H7 2.01 -0.52 3.02; I8 2.19 2.15 2.68; Mo(s) -0.29 0.47 -0.05; Mo(s) 2.50 0.47 -0.24; Mo(s) 1.74 3.01 -0.02; O(l) -2.00 1.71 0.89; O(l) -0.76 -3.06 1.08; O(l) 1.94 -3.03 1.09"}}, "notes": ["The clean face's top is no saddle.", "Past the top further bonds part, to give C2H4* + H* + I*, so the path doesn't end at the equation's products.", "Where a top lies below the reactants or the products, the barrier is only the rise to the higher of those."], "doubts": ["The barrier to getting through the layer from the gas has no estimate here, and may be what limits this step.", "Some of these results are doubtful; see the notes after them."], "notes_on_the_results": {"doubts": ["In rev-vdW-DF2 4 of 5 starts of CH2CH2I* on the clean face didn't stay as they were. The lowest of those became C2H4* + I*, 3.02 eV below the given state, which may be short-lived."]}, "run_times": ["a search for a fragment's layers with the learned potential PET-MAD (89 atoms): 1,288 s on 16 vCPUs (AMD EPYC).", "anneals by molecular dynamics, and relaxations with a learned potential, and not DFT (76 atoms): 125 s on one shared H100.", "relaxations with a learned potential, and not DFT (76 atoms): 2 s on one shared H100.", "rev-vdW-DF2 relaxation of a slab in our DFT code, 5 runs (76 atoms): 40 to 79 s each on 16 vCPUs (AMD EPYC).", "rev-vdW-DF2 single point on a slab in our DFT code, with a search for lower electronic states, 4 runs (76 to 84 atoms): 20 to 556 s each on 16 vCPUs (AMD EPYC).", "a search for a fragment's poses with the learned potential PET-MAD (72 atoms): 280 s on 16 vCPUs (AMD EPYC).", "a search for a step's saddles with the learned potential PET-MAD, 2 runs (72 to 84 atoms): 618 to 1,848 s each on 16 vCPUs (AMD EPYC).", "a search for a fragment's poses among spectators with the learned potential PET-MAD (84 atoms): 215 s on 16 vCPUs (AMD EPYC).", "rev-vdW-DF2 search for a saddle and its ends in our DFT code, with the learned potential PET-MAD choosing the steps (84 atoms): 2,100 s on 16 vCPUs (Intel Xeon).", "r²SCAN+rVV10 single point on a slab in our DFT code, with a search for lower electronic states, 2 runs (76 to 84 atoms): 150 to 459 s each on 16 vCPUs (AMD EPYC).", "optB88-vdW single point on a slab in our DFT code, with a search for lower electronic states, 2 runs (76 to 84 atoms): 68 to 70 s each on 16 vCPUs (AMD EPYC).", "RPBE single point on a slab in our DFT code, with a search for lower electronic states, 2 runs (76 to 84 atoms): 35 to 56 s each on 16 vCPUs (AMD EPYC).", "rev-vdW-DF2 force constants of an adsorbate by finite differences in our DFT code, 2 runs (84 atoms): 392 to 890 s each on 16 vCPUs (AMD EPYC, Intel Xeon)."]}